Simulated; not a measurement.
{"material": "amorphous Mo₅₇N₂₄Zn₁₉", "nominal_atomic_percent": {"Mo": 57.0, "N": 24.0, "Zn": 19.0}, "how_its_cells_were_made": "The learned potential PET-MAD-S 1.6 cooled 6 melts of about 100 atoms (starting temperature 3000 to 3500 K) at 65 to 77 K/ps, with its pressure corrected to DFT's, to 45% of their starting temperature, and then to 300 K in a few ps. VASP, in r²SCAN at one k-point, without spin, then relaxed each glass's atoms and volume at 0 K. Springs keep nitrogen atoms from pairing while a cell is hot, so a real melt might lose that nitrogen as gas. So fast a quench leaves more disorder than a real glass has, and the composition may really crystallise or unmix.", "cell": "Number 4 of 5. One cell's values scatter about the glass's.", "atoms_in_the_cell": {"Mo": 57, "N": 24, "Zn": 19}, "structure": {"method": "A learned potential's quench, relaxed in r²SCAN by VASP.", "cubic_cell_side_angstrom": 11.046, "positions_angstrom": {"Mo": [[5.14, 3.53, 1.59], [8.69, 8.96, 4.2], [1.62, 0.81, 9.49], [6.71, 10.82, 3.64], [10.18, 0.24, 8.49], [6.29, 8.4, 2.38], [5.66, 8.19, 8.81], [8.07, 10.72, 6.39], [10.64, 0.03, 5.17], [7.73, 3.63, 0.42], [4.9, 3.71, 7.2], [7.77, 7.77, 6.73], [9.16, 4.07, 2.99], [1.92, 6.28, 4.14], [2.69, 2.19, 5.64], [3.57, 6.13, 8.39], [0.47, 2.2, 6.99], [3.61, 1.35, 8.0], [9.92, 6.54, 4.8], [9.06, 7.05, 2.34], [0.87, 6.21, 6.92], [8.26, 0.96, 10.38], [9.35, 2.47, 5.16], [5.64, 2.55, 9.92], [9.53, 5.69, 10.8], [9.03, 1.03, 2.77], [1.07, 8.99, 8.84], [6.3, 11.03, 8.48], [1.77, 7.26, 1.33], [4.47, 8.19, 0.51], [2.08, 3.72, 8.52], [8.3, 9.16, 9.3], [5.83, 1.23, 5.9], [6.48, 1.29, 1.49], [5.53, 5.64, 10.57], [5.51, 6.31, 6.65], [7.4, 7.6, 0.17], [0.96, 6.34, 9.69], [7.69, 4.57, 5.89], [10.82, 2.94, 10.53], [7.48, 5.98, 8.53], [10.52, 8.41, 0.1], [7.99, 2.22, 7.75], [4.16, 5.96, 1.97], [2.6, 3.79, 3.16], [2.07, 9.94, 0.54], [10.85, 9.18, 2.68], [0.52, 4.18, 4.88], [6.88, 2.61, 3.91], [3.11, 8.61, 3.07], [3.08, 7.86, 6.32], [0.98, 8.81, 4.98], [0.34, 4.91, 1.79], [2.97, 3.86, 0.21], [6.22, 10.23, 10.99], [10.92, 0.32, 1.13], [4.89, 4.31, 4.3]], "N": [[7.64, 2.71, 9.7], [5.52, 5.16, 8.47], [0.43, 4.21, 6.97], [1.69, 2.64, 10.29], [7.98, 2.62, 2.17], [2.37, 5.23, 1.59], [10.26, 9.39, 9.25], [3.93, 3.07, 8.96], [7.07, 9.39, 7.66], [10.34, 0.95, 10.37], [6.07, 3.3, 5.63], [1.51, 8.18, 10.62], [8.68, 11.0, 4.44], [9.53, 1.17, 6.8], [9.52, 4.54, 5.01], [9.84, 3.98, 0.88], [7.51, 5.58, 10.59], [4.31, 7.21, 9.86], [8.16, 4.27, 7.72], [5.94, 1.92, 7.87], [2.52, 5.22, 9.91], [1.2, 7.83, 3.19], [10.7, 6.68, 1.2], [2.04, 7.44, 8.05]], "Zn": [[1.76, 11.0, 3.39], [2.13, 1.65, 1.55], [4.29, 9.95, 7.15], [4.06, 1.01, 0.19], [3.78, 10.63, 4.84], [6.81, 5.49, 2.31], [10.15, 8.79, 6.64], [3.82, 10.2, 9.58], [2.98, 4.87, 6.01], [4.48, 10.52, 2.06], [9.83, 7.05, 8.38], [7.14, 6.71, 4.38], [5.67, 8.89, 5.22], [4.59, 6.9, 4.3], [10.11, 4.45, 8.47], [4.39, 1.64, 3.46], [1.74, 10.77, 6.82], [0.35, 2.11, 3.28], [8.48, 9.83, 1.37]]}}, "density": {"method": "The volume that VASP's r²SCAN gave after the learned potential's quench.", "known_error": "Against 31 measured amorphous metals it was 3% high on average, and its root-mean-square error in a change was 9%.", "g_per_cm3": 8.68}, "resistivity": {"method": "Calculated by the Kubo–Greenwood formula, in r²SCAN without spin, by our plane-wave PAW DFT code, at 500 eV on a shifted 3×3×3 mesh. The formula's delta function is broadened to a half-width of 0.1 eV at 1/e of its height. The conductivity is averaged over the axes. The structure is VASP's relaxed one, with no thermal motion, so the temperature enters only by the Fermi function. Spin–orbit coupling, localisation beyond the cell, and a real sample's impurities, voids and surfaces are left out.", "known_error": "It narrowly missed our bar on 93 measured amorphous metals with under 40% of Mn, Fe and Co. It was about 10% low on average, and the root-mean-square error of the logarithm was 26% (32% among films), against 53% for one constant. By a split made afterwards, the 71 that are based on transition metals give 21% against 28%, with 83% of clearly different pairs in the right order, where our bar is 85%. All ten that measure over 300 µΩ cm came out at 0.4 to 0.7 of that. Only one of the 93 held nitrogen, and none was a boride or phosphide of an early transition metal.", "cautions": ["Some of these results are doubtful; see the notes after them."], "at_300_k_microohm_cm": 193.0, "at_other_broadenings_microohm_cm": {"0.05 eV": 190.0, "0.2 eV": 189.0, "0.4 eV": 177.0}, "notes_on_the_results": {"cautions": ["In this cell, the program found no broadening at which the conductivity is level at 300 K.", "Among the checked alloys that were calculated at 100 to 200 µΩ cm, one constant did as well as this method (22%), so a small difference from another such alloy may not be real."]}}, "density_of_states": {"method": "Our sums over the same levels, in r²SCAN without spin, by our plane-wave PAW DFT code, each broadened by exp(−x²/s²) with s = 0.15 eV, and counting both spins.", "known_error": "It wasn't checked against measurements. A measured Sommerfeld coefficient is larger than the bare one, by the electrons' coupling to vibrations and spins.", "at_the_fermi_level_per_ev_and_atom": 0.51}, "run_times": ["r²SCAN ground state and Kubo–Greenwood sums in our DFT code (100 atoms): 173 s on 16 vCPUs (AMD EPYC)."]}